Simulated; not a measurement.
{"formula": "MgV3O4F4", "space_group": "Pm", "property": "effective masses", "method": {"name": "r²SCAN+U without spin–orbit coupling or phonons, as the bare bands' conductivity masses, averaged over each edge's carriers at 300 K", "program": "The DFT code and BoltzTraP2 26.3.1"}, "notes": ["A carrier's mass is the harmonic mean over directions.", "The distance to the next band is the least at one k-point, among the states within 0.1 eV of the edge.", "A density-of-states mass is that of one band with both spins which would hold as many carriers.", "The moments are held in their order, which a real crystal may have lost at 300 K. Another order, even of nearly the same energy, can halve or double a heavy mass.", "Values are capped at 50 mₑ. A heavier mass is only rough, and the interpolation's noise can make it far too light.", "These masses can depend strongly on the U, and with the same U two codes differed by a quarter in one of our tests. Real carriers in such a crystal may hop as small polarons, which are left out.", "Coordinates of k are in the reciprocal axes of the conventional cell.", "The remaining notes are on the crystal's structure and ground state.", "In our tests on oxides, the gap in r²SCAN with a U missed measured ones by 0.5 eV on average, and was about as often too wide as too narrow.", "r²SCAN+U can choose the wrong magnetic order, or give one to a crystal that really has none."], "caution": "Some of these results are doubtful; see the notes after them.", "structure": {"cell": {"a": 4.742, "b": 3.071, "c": 9.596, "beta": 90.17}, "sites": [["Mg", "1a", 0, 0, 0], ["V", "1a", 0.4614, 0, 0.496], ["V", "1b", 0.5051, 0.5, 0.7494], ["V", "1b", 0.9668, 0.5, 0.293], ["O", "1a", 0.1712, 0, 0.3628], ["O", "1a", 0.6814, 0, 0.6602], ["O", "1b", 0.2785, 0.5, 0.5923], ["O", "1b", 0.6573, 0.5, 0.4101], ["F", "1a", 0.3055, 0, 0.862], ["F", "1a", 0.7764, 0, 0.1754], ["F", "1b", 0.173, 0.5, 0.1025], ["F", "1b", 0.7981, 0.5, 0.9111]], "relaxed_in": "r²SCAN+U (U = 1 eV on V)", "starting_structure": "a calculated one from the Materials Project"}, "values": {"electron_mass_mₑ": 7.7, "electron_masses_by_direction_mₑ": {"along b": 4.8, "along a": 5.7, "along c": "over 50"}, "electron_density_of_states_mass_mₑ": 7.2, "effective_density_of_conduction_states_at_300_K_per_cm3": 4.8e+20, "conduction_bottom_at": "near k = (0, 0.28, 0.49)", "distance_to_the_next_conduction_band_of_its_spin_eV": 0.15, "distance_to_the_conduction_bottom_of_the_other_spin_eV": 1.04, "hole_mass_mₑ": 11, "hole_masses_by_direction_mₑ": {"along b": 5.3, "along a": 13, "along c": "over 50"}, "hole_density_of_states_mass_mₑ": 7.8, "effective_density_of_valence_states_at_300_K_per_cm3": 5.5e+20, "valence_top_at": "zone-boundary point k = (0, 0.5, 0)", "distance_to_the_next_valence_band_of_its_spin_eV": 0.02, "distance_to_the_valence_top_of_the_other_spin_eV": 2.34}, "ground_state": {"method": "r²SCAN+U", "program": "dft", "energy_above_hull_meV_per_atom": 87, "magnetic_order": "ferromagnetic", "kind_of_order_is_decided_in_this_method": false}, "notes_on_the_results": {"notes": ["Electrons, whose edge lies at a point near k = (0, 0.28, 0.49): 4.77 mₑ along b, 5.65 along a and 800 along c, with a harmonic mean of 7.73. Their density-of-states mass, that of one band with both spins which would hold as many carriers as all their valleys do, is 7.18 mₑ. At the edge's own wavevector, the next band of its spin lies 0.46 eV higher. Among the states within 0.1 eV of the edge, that vertical distance falls to about 0.15 eV. The other spin's edge lies about 1.04 eV higher.", "Holes, whose edge lies at the zone-boundary point k = (0, 0.5, 0): 5.32 mₑ along b, 12.6 along a and 1600 along c, with a harmonic mean of 11.2. Their density-of-states mass, that of one band with both spins which would hold as many carriers as all their valleys do, is 7.84 mₑ. At the edge's own wavevector, the next band of its spin lies 0.20 eV lower. Among the states within 0.1 eV of the edge, that vertical distance falls to about 0.02 eV. The other spin's edge lies about 2.34 eV lower.", "HSE06 puts the conduction bottom at Γ, so the electrons' masses may differ from these.", "HSE06 puts the valence top at zone-boundary point k = (0.5, 0, 0), so the holes' masses may differ from these.", "The gap of these bands, 0.62 eV, is well under HSE06's, 1.82, but HSE06 can overstate the gaps of such compounds, so either may be the nearer.", "The remaining notes are on the crystal's structure and ground state.", "The magnetic order is undecided, since the lowest states are too close to rank with confidence."], "on_the_method": {"known_error": "We have no test on magnets or on bands as narrow as its electrons' and holes', whose masses depend strongly on the functional and the U, and whose real carriers often hop as small polarons."}}, "run_times": {"this_property": ["r²SCAN+U single point with band energies, 6 runs (12 atoms, 256 k-points, spin-polarised): from 16 s (bands at 2 k-points) to 41 s (bands at 320 k-points) on 16 vCPUs (AMD EPYC), summing to 2.8 min.", "BoltzTraP2, band interpolation and Boltzmann transport (12 atoms, 5 bands, 457 irreducible k-points): 7 s on 4 vCPUs (AMD EPYC).", "Together these used 46 vCPU-minutes."]}}